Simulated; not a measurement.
{"formula": "Ta2FePtSn2", "space_group": "I-42d", "property": "electronic permittivity and Born charges", "method": {"name": "HSE06 perturbation theory, with the ions held, on the structure from r²SCAN", "program": "dft", "known_error": "In our tests of HSE06 on 19 crystals without moments, the electronic permittivity was typically 2% from the measured one, and at worst 35% too low."}, "notes": ["The indices and the reflectance, at normal incidence, hold well below the gap and above the vibrations, and the polarisability is by Clausius and Mossotti's relation. A single permittivity is a mean over directions, and the single index and the reflectance follow from the mean electronic permittivity. The principal indices are listed lowest first, and the birefringence is their spread.", "Tensors have x along a and y in the plane of a and b, and a Born tensor is that of the atom at its site's listed position, with a row for each direction of the field.", "The structure's stability wasn't tested in HSE06.", "The values leave out spin–orbit coupling.", "The remaining notes are on the crystal's structure and ground state.", "r²SCAN puts the magnetic metals Cr, Fe and Co too low in energy beside many of their compounds, so one that has been made can seem unstable, most of all where that element is among its competing phases.", "In an intermetallic compound, boride, carbide or silicide of a transition metal, the gap in r²SCAN can be too wide as well as too narrow."], "caution": "Some of these results are doubtful; see the notes after them.", "structure": {"cell": {"a": 6.107, "c": 12.094}, "sites": [["Ta", "8d", 0.2348, 0.25, 0.125], ["Fe", "4a", 0, 0, 0], ["Pt", "4b", 0, 0, 0.5], ["Sn", "8d", 0.7638, 0.25, 0.125]], "relaxed_in": "r²SCAN", "starting_structure": "a calculated one from the Open Quantum Materials Database"}, "values": {"electronic_permittivity": 18.0, "refractive_index": 4.24, "principal_refractive_indices": [4.221, 4.247, 4.247], "birefringence": 0.026, "reflectance_below_the_gap": 0.382, "electronic_polarisability_Å3_per_formula_unit": 22.9, "electronic_permittivity_tensor": [[18.0, 0, 0], [0, 18.0, 0], [0, 0, 17.8]], "born_charges_e": [{"site": "Ta", "mean": 4.28, "tensor": [[4.18, 0, 0], [0, 4.35, 1.0], [0, 0.83, 4.3]]}, {"site": "Fe", "mean": -7.26, "tensor": [[-7.26, 0.36, 0], [-0.36, -7.26, 0], [0, 0, -7.27]]}, {"site": "Pt", "mean": -5.02, "tensor": [[-4.98, -0.22, 0], [0.22, -4.98, 0], [0, 0, -5.1]]}, {"site": "Sn", "mean": 1.86, "tensor": [[1.9, 0, 0], [0, 1.81, 0.03], [0, 0.15, 1.89]]}]}, "ground_state": {"method": "r²SCAN", "program": "dft", "energy_above_hull_meV_per_atom": 9, "magnetic_order": "none"}, "notes_on_the_results": {"notes": ["Those differ slightly, which adds to the error of any difference between the runs, and can by itself fail a check.", "The field's k-mesh was a little too coarse. So HSE06's response is corrected by two thirds of the change that r²SCAN shows from that mesh to a converged one, since HSE06's electronic permittivity changed by about that share in our tests. Uncorrected, the mean electronic permittivity is 17.38.", "Where the gap without exact exchange is narrow or closed, as it is here, HSE06's electronic permittivity can be far off.", "The remaining notes are on the crystal's structure and ground state.", "The crystal lies 9 meV per atom above another structure of this formula, one from our own calculations in space group R3m."]}, "run_times": {"this_property": ["HSE06 single point (12 atoms, 32 k-points): 19 s on 16 vCPUs (AMD EPYC).", "HSE06 DFPT permittivity and Born charges with their ground state (12 atoms, 32 k-points): 18 min on 16 vCPUs (AMD EPYC).", "r²SCAN DFPT permittivity and Born charges with their ground state (12 atoms, 32 k-points): 4.7 min on 4 vCPUs (AMD EPYC).", "r²SCAN DFPT permittivity and Born charges with their ground state (12 atoms, 5×5×5 k-mesh, further k-points of its own for the field's response): 36 s on 16 vCPUs (AMD EPYC).", "Together these used 5.2 vCPU-hours."]}}